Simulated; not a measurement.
{"formula": "Mg2NiTa2O8", "space_group": "C2/c", "property": "dielectric response", "method": {"name": "r²SCAN+U (U = 2.4 eV on Ni) finite displacements for the vibrations and the Born charges, by forces and Berry phases, and HSE06 perturbation theory for the electronic permittivity, at 0 K, in its magnetic order", "program": "dft", "known_error": "In our tests of this method on magnetic insulators in which HSE06 gave a value, most of them with a U, the electronic permittivity was typically 5% from the measured one (12 crystals, whose mean errors reached 10%), and the static one typically 7% (15, many measured at room temperature, whose mean errors reached 21%)."}, "notes": ["The indices and the reflectance, at normal incidence, hold well below the gap and above the vibrations, and the polarisability is by Clausius and Mossotti's relation. A single permittivity is a mean over directions, and the single index and the reflectance follow from the mean electronic permittivity. The principal indices are listed lowest first, and the birefringence is their spread.", "Tensors have x along a and y in the plane of a and b, and a Born tensor is that of the atom at its site's listed position, with a row for each direction of the field. An element's sites are numbered in the structure's order.", "The listed frequencies are harmonic, at Γ and transverse, with each degenerate set given once. Stability away from Γ wasn't calculated.", "The values leave out spin–orbit coupling.", "The remaining notes are on the crystal's structure and ground state.", "In our tests on oxides of divalent Mn or Ni, the gap in r²SCAN with a U was mostly too narrow, by up to 1.8 eV.", "r²SCAN+U can choose the wrong magnetic order, or give one to a crystal that really has none."], "caution": "Some of these results are doubtful; see the notes after them.", "structure": {"cell": {"a": 18.773, "b": 5.912, "c": 5.131, "beta": 89.84}, "sites": [["Mg", "8f", 0.228, 0.1425, 0.2459], ["Ni", "4e", 0, 0.1424, 0.25], ["Ta", "8f", 0.1144, 0.3335, 0.7451], ["O", "8f", 0.0582, 0.1216, 0.5859], ["O", "8f", 0.0694, 0.3875, 0.0832], ["O", "8f", 0.1858, 0.3974, 0.4563], ["O", "8f", 0.1906, 0.1453, 0.8827]], "relaxed_in": "r²SCAN+U (U = 2.4 eV on Ni)", "starting_structure": "a calculated one from the Materials Project"}, "values": {"static_permittivity": 13.4, "electronic_permittivity": 3.9, "ionic_permittivity": 9.51, "refractive_index": 1.97, "principal_refractive_indices": [1.946, 1.962, 2.014], "birefringence": 0.068, "reflectance_below_the_gap": 0.107, "electronic_polarisability_Å3_per_formula_unit": 16.7, "static_permittivity_tensor": [[13.8, 0, 1.5], [0, 11.2, 0], [1.5, 0, 15.2]], "electronic_permittivity_tensor": [[3.83, 0, 0.1], [0, 3.85, 0], [0.1, 0, 4.01]], "born_charges_e": [{"site": "Mg", "mean": 2.26, "tensor": [[2.63, -0.04, 0.01], [-0.17, 2.07, -0.15], [0.05, 0.35, 2.07]]}, {"site": "Ni", "mean": 2.44, "tensor": [[2.53, 0, 0.02], [0, 2.55, 0], [0.01, 0, 2.25]]}, {"site": "Ta", "mean": 5.51, "tensor": [[4.92, -0.02, 0.28], [-0.27, 5.38, 0.18], [0.33, -0.15, 6.24]]}, {"site": "O1", "mean": -2.14, "tensor": [[-2.1, -1.15, -0.76], [-1.17, -2.51, -0.64], [-0.75, -0.55, -1.81]]}, {"site": "O2", "mean": -2.34, "tensor": [[-1.6, -0.53, 0.47], [-0.44, -2.24, -0.82], [0.51, -0.88, -3.19]]}, {"site": "O3", "mean": -2.3, "tensor": [[-2.48, 0.24, 0.48], [0.26, -1.84, 0.43], [0.42, 0.5, -2.57]]}, {"site": "O4", "mean": -2.21, "tensor": [[-2.63, 0.81, -0.48], [0.95, -2.13, 0.44], [-0.56, 0.29, -1.86]]}], "infrared_active_frequencies_cm-1": [97, 124, 163, 164, 179, 199, 202, 222, 246, 250, 254, 261, 292, 311, 321, 322, 340, 355, 371, 386, 408, 447, 454, 480, 504, 508, 523, 544, 547, 610, 612, 621, 683, 691, 805, 825], "permittivity_that_each_adds": [0.05, 0.23, 0.21, 0.18, 0.49, 0.0, 0.15, 0.01, 0.02, 1.2, 0.52, 1.05, 0.79, 0.29, 0.44, 0.0, 0.0, 0.45, 0.0, 0.3, 0.27, 0.51, 0.14, 0.74, 0.19, 0.04, 0.21, 0.06, 0.11, 0.15, 0.13, 0.09, 0.35, 0.05, 0.07, 0.02], "other_optical_frequencies_cm-1": [85, 90, 121, 135, 164, 167, 186, 201, 207, 215, 236, 266, 268, 287, 301, 304, 340, 340, 350, 352, 364, 382, 421, 427, 435, 468, 481, 510, 516, 537, 551, 554, 598, 608, 612, 706, 770, 823, 865], "highest_polar_longitudinal_frequency_cm-1": 861}, "ground_state": {"method": "r²SCAN+U", "program": "dft", "energy_above_hull_meV_per_atom": 28, "magnetic_order": "ferromagnetic", "kind_of_order_is_decided_in_this_method": false}, "notes_on_the_results": {"notes": ["Perturbation theory here doesn't take r²SCAN with spin, so the electronic permittivity is HSE06's, on the same structure. The field's k-mesh was a little too coarse. So HSE06's response is corrected by half of the change that PBEsol+U shows from that mesh to a converged one, since HSE06's electronic permittivity changed by about that share in our tests. Uncorrected, the mean electronic permittivity is 3.89.", "Of the 9.51 that the ions add to the mean permittivity, 1.20 comes from the vibration at 250 cm⁻¹ (kinetic energy 72% O and 16% Mg), 1.05 from that at 261 cm⁻¹ (64% O, 20% Ni and 11% Mg) and 0.79 from that at 292 cm⁻¹ (65% O, 16% Mg and 13% Ni). The lowest vibration that adds 0.1 or more is at 124 cm⁻¹ (45% Ta, 29% O, 15% Ni and 11% Mg), and adds 0.23. The polar vibrations' mean frequency, weighted by what each adds and taken over inverse squares, is 274 cm⁻¹.", "The lowest optical vibration's kinetic energy is 85% Ta and 12% O, and the highest one's 94% O.", "The structure's symmetry forbids piezoelectricity.", "For comparison, the crystal was relaxed again and calculated wholly in PBEsol, with a U of 6.2 eV on Ni. Its volume there is the same. Its gap on the k-mesh is then 3.61 eV. That gives a mean electronic permittivity of 4.37 and a static one of 14.3, with the lowest vibration at 82 cm⁻¹. That relaxation, and any run in PBEsol with phonons or Berry phases, count in this record's times, but not in its values.", "The remaining notes are on the crystal's structure and ground state.", "The magnetic order is undecided, since the lowest states are too close to rank with confidence."]}, "run_times": {"this_property": ["r²SCAN+U finite-difference Γ-point phonons with their ground state (26 atoms, 36 k-points, spin-polarised): 1.9 min on one H100 GPU.", "r²SCAN+U single point with Berry-phase polarisation (26 atoms, 80 k-points, spin-polarised): 3.3 min on 4 vCPUs (Intel Xeon Platinum 8488C).", "r²SCAN+U single point with Berry-phase polarisation, 21 runs (26 atoms, 80 k-points, spin-polarised): 78 s to 5.8 min each on 16 vCPUs, summing to 41 min.", "r²SCAN+U single point with Berry-phase polarisation, 18 runs (26 atoms, 80 k-points, spin-polarised): 17 to 18 s each on one H100 GPU, summing to 5.2 min.", "HSE06 single point (26 atoms, 15 k-points, spin-polarised): 28 s on 16 vCPUs (AMD EPYC).", "HSE06 DFPT permittivity and Born charges with their ground state (26 atoms, 15 k-points, spin-polarised): 15 min on 32 vCPUs (AMD EPYC).", "PBEsol+U single point, 3 runs (26 atoms, spin-polarised): from 18 s (36 k-points) to 40 s (128 k-points) on 4 vCPUs, summing to 87 s.", "PBEsol+U single point with band energies, 6 runs (26 atoms, 128 k-points, spin-polarised): from 38 s (bands at 10 k-points) to 5.7 min (bands at 61 k-points) on 4 vCPUs, summing to 11 min.", "PBEsol+U DFPT permittivity and Born charges with their ground state (26 atoms, 15 k-points, spin-polarised): 12 min on 4 vCPUs (Intel Xeon 6975P-C).", "PBEsol+U DFPT permittivity and Born charges with their ground state (26 atoms, 36 k-points, 192-point k-mesh for the field's response in a reduced basis, spin-polarised): 2.8 min on 32 vCPUs (AMD EPYC).", "PBEsol+U relaxation (26 atoms, 36 k-points, spin-polarised, 6 steps): 22 s on 4 vCPUs (Intel Xeon 6975P-C).", "PBEsol+U DFPT Γ-point phonons, permittivity and Born charges with their ground state (26 atoms, 36 k-points, 192-point k-mesh for the field's response in a reduced basis, spin-polarised): 5.9 min on 32 vCPUs (AMD EPYC).", "Together these used 25 vCPU-hours and 7.1 min of an H100."]}}